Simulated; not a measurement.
{"formula": "LaTaON2", "space_group": "P2_1/c", "property": "band gap", "method": {"name": "HSE06, without phonons or spin–orbit coupling, but for the values that name the coupling", "program": "dft", "known_error": "In our tests on 25 oxides of early transition metals to which it gave 2 to 4 eV, HSE06 missed the measured gap, mostly an edge of absorption, by 0.4 eV on average, and was usually too wide."}, "notes": ["The change that spin–orbit coupling makes to the gap is from HSE06 made self-consistent with it.", "Coordinates of k are in the reciprocal axes of the conventional cell."], "structure": {"cell": {"a": 5.694, "b": 5.665, "c": 8.179, "beta": 90.03}, "sites": [["La", "4e", 0.2417, 0.2493, 0], ["Ta", "4e", 0.2631, 0.7459, 0.7497], ["O", "4e", 0.0638, 0.0708, 0.7488], ["N", "4e", 0.2211, 0.747, 0.5001], ["N", "4e", 0.4482, 0.0469, 0.2513]], "relaxed_in": "r²SCAN", "starting_structure": "a calculated one from the Open Quantum Materials Database"}, "values": {"band_gap_eV": 2.28, "gap_type": "indirect", "valence_top_at": "zone-boundary point k = (0.5, 0.5, 0)", "conduction_bottom_at": "Γ", "least_direct_gap_eV": 2.52, "least_direct_gap_at": "Γ", "band_gap_with_spin_orbit_eV": 2.24, "least_direct_gap_with_spin_orbit_eV": 2.47}, "measured": ["Measured on LaTaN2O (alloy, C2/m): band gap 1.9 eV (optical measurement).", "Measured on LaTaN2O (alloy, Imma): band gap 2.0 eV (optical measurement).", "Measured on LaTaON2 (perovskite): optical gap 2.0 eV (powder, 298 K, diffuse reflectance onset)."], "ground_state": {"method": "r²SCAN", "program": "dft", "energy_above_hull_meV_per_atom": 0, "band_gap_eV": 1.68, "band_gap_with_spin_orbit_eV": 1.63, "magnetic_order": "none"}, "notes_on_the_results": {"notes": ["The remaining notes are on the crystal's structure and ground state.", "The crystal's structure is within 0.1 Å of space group Pbcm."]}, "run_times": {"this_property": ["HSE06 single point with band energies, 2 runs (20 atoms, bands at 1 k-point): 18 s (18 k-points) and 32 s (32 k-points) on 16 vCPUs (AMD EPYC).", "HSE06+SOC single point with band energies (20 atoms, 18 k-points, bands at 1 k-point): 2.6 min on 16 vCPUs (AMD EPYC).", "Together these used 55 vCPU-minutes."]}}